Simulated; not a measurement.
{"formula": "MgHf2Co3", "space_group": "P4/mmm", "property": "altermagnetism and spin splitting", "method": {"name": "r²SCAN", "program": "dft", "known_error": "Its classing of a given order agreed with a second analysis for all 137 antiferromagnets in our tests, so it is as sure as the calculated order and structure."}, "notes": ["The values leave out spin–orbit coupling.", "The remaining notes are on the crystal's structure and ground state.", "r²SCAN puts the magnetic metals Cr, Fe and Co too low in energy beside many of their compounds, so one that has been made can seem unstable, most of all where that element is among its competing phases.", "r²SCAN can give a metal moments that are too large, or that the real one lacks, and can choose the wrong order."], "values": {"is_altermagnet": false, "largest_spin_moment_within_a_sphere_μB": 1.42}, "structure": {"cell": {"a": 3.154, "c": 9.293}, "sites": [["Mg", "1a", 0, 0, 0], ["Hf", "2g", 0, 0, 0.3265], ["Co", "1d", 0.5, 0.5, 0.5], ["Co", "2h", 0.5, 0.5, 0.1739]], "relaxed_in": "r²SCAN", "starting_structure": "a calculated one from the Alexandria database"}, "ground_state": {"method": "r²SCAN", "program": "dft", "energy_above_hull_meV_per_atom": 52, "magnetic_order": "antiferromagnetic"}, "notes_on_the_results": {"notes": ["In the calculated order, spins are opposed in all of the Co1–Co2 pairs at 3.03 Å and in none of the Co1–Co1 pairs at 3.15 Å. An element's sites are numbered as they come in the structure. The real crystal's pattern can be another.", "It isn't an altermagnet, since a translation takes one spin's atoms to the other's, which makes the two spins' bands the same at every k-point. None of the orders that were searched is one."]}}